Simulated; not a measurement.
{"formula": "CsReO4", "space_group": "I4_1/amd", "property": "Bader charges", "method": {"name": "r²SCAN, with Bader's analysis of the density", "program": "our DFT code", "known_error": "In our tests on over 100 crystals, our DFT code's and VASP's mean charges of an element differed by 0.01 e in the median, and by about 0.3 e at most, in perchlorates, where our DFT code's match a calculation with all the electrons."}, "notes": ["A Bader charge is not an oxidation state: in a salt it's usually smaller, and in an alloy it also counts how the atoms share the space.", "Our own script averages the atoms' charges, and gives any maximum of the density on a bond between two like atoms of a non-metal or metalloid to those atoms.", "The values leave out spin–orbit coupling.", "The remaining notes are on the crystal's structure and ground state.", "A real form can lie above another if it is made at high pressure or temperature. DFT can also misrank two forms, as r²SCAN puts rutile above anatase, and hcp Co above bcc.", "The gap in r²SCAN is typically 20 to 30% too narrow, by our tests."], "caution": "The crystal's structure or ground state is in some doubt; see the notes after the results.", "values": {"mean_charges_e": {"Cs": 0.93, "Re": 2.9, "O": -0.96}, "mean_basin_volumes_Å3": {"Cs": 36.2, "Re": 12.6, "O": 19.7}}, "structure": {"origin_choice": 2, "cell": {"a": 5.912, "c": 14.749}, "sites": [["Cs", "4a", 0, 0.75, 0.125], ["Re", "4b", 0, 0.25, 0.375], ["O", "16h", 0, 0.0101, 0.3079]], "relaxed_in": "r²SCAN", "starting_structure": "a calculated one from the Materials Project"}, "ground_state": {"method": "r²SCAN", "program": "our DFT code", "energy_above_hull_meV_per_atom": 10, "magnetic_order": "none"}, "notes_on_the_results": {"notes": ["The remaining notes are on the crystal's structure and ground state.", "The crystal lies 10 meV per atom above another structure of this formula, one from the Materials Project in space group Pnma."]}, "run_times": {"this_property": ["Our DFT code, r²SCAN single point with Bader charges (12 atoms, 147 k-points): 10 s on 4 vCPUs (AMD EPYC)."]}}